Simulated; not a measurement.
{"formula": "Tl2Cu2MnBr6", "space_group": "C2/m", "property": "Bader charges", "method": {"name": "r²SCAN+U+rVV10 (U = 1.7 eV on Mn), with Bader's analysis of the density", "program": "our DFT code", "known_error": "In our tests on over 100 crystals, our DFT code's and VASP's mean charges of an element differed by 0.01 e in the median, and by about 0.3 e at most, in perchlorates, where our DFT code's match a calculation with all the electrons."}, "notes": ["A Bader charge is not an oxidation state: in a salt it's usually smaller, and in an alloy it also counts how the atoms share the space.", "Our own script averages the atoms' charges, and gives any maximum of the density on a bond between two like atoms of a non-metal or metalloid to those atoms.", "The values leave out spin–orbit coupling.", "The remaining notes are on the crystal's structure and ground state.", "r²SCAN binds monovalent Cu in halides too weakly against divalent Cu and the metal, by 0.3 to 0.5 eV for each Cu atom in our tests against measurement. So it makes the real CuCl, CuBr and CuI unstable, and halides with less Cu too stable.", "In our tests on five chlorides and bromides, the gap in r²SCAN with a U was up to 1.5 eV too narrow.", "r²SCAN+U+rVV10 can choose the wrong magnetic order, or give one to a crystal that really has none."], "structure": {"cell": {"a": 13.457, "b": 7.437, "c": 7.445, "beta": 124.56}, "sites": [["Tl", "4i", 0.2554, 0, 0.7336], ["Cu", "4i", 0.4401, 0, 0.2815], ["Mn", "2a", 0, 0, 0], ["Br", "4i", 0.238, 0, 0.1657], ["Br", "8j", 0.0498, 0.2435, 0.3013]], "relaxed_in": "r²SCAN+U+rVV10 (U = 1.7 eV on Mn)", "starting_structure": "a calculated one from the Alexandria database"}, "values": {"mean_charges_e": {"Tl": 0.71, "Cu": 0.5, "Mn": 1.35, "Br": -0.63}, "mean_basin_volumes_Å3": {"Tl": 32.3, "Cu": 15.2, "Mn": 12.1, "Br": 33.3}}, "ground_state": {"method": "r²SCAN+U+rVV10", "program": "our DFT code", "energy_above_hull_meV_per_atom": 69, "magnetic_order": "antiferromagnetic"}, "run_times": {"this_property": ["Our DFT code, r²SCAN+U+rVV10 single point with Bader charges (22 atoms, 64 k-points, spin-polarised): 2.2 min on 16 vCPUs (Intel Xeon)."]}}